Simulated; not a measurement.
{"formula": "Zr4Co3Ge", "space_group": "Pm", "property": "plasma frequency and Fermi velocity", "method": {"name": "r²SCAN", "program": "The DFT code and BoltzTraP2 26.3.1", "known_error": "In our tests on 28 metals, its plasma frequencies missed the measured ones by 13% in the median and were mostly too high, most of all in the magnets Fe and FeSn, at 1.7 and 2.6 times the measured."}, "notes": ["BoltzTraP2 interpolated the bands from 1080 irreducible k-points. The sums over the Fermi surface are at 300 K, without spin–orbit coupling. The plasma frequency is Drude's, unscreened. All electrons are taken to have one mean free path λ, which isn't calculated. Correlations that make electrons heavier are left out.", "These are the figures of the magnetic order that is given, and can change much with that order.", "The remaining notes are on the crystal's structure and ground state.", "r²SCAN puts the magnetic metals Cr, Fe and Co too low in energy beside many of their compounds, so one that has been made can seem unstable, most of all where that element is among its competing phases.", "r²SCAN can give a metal moments that are too large, or that the real one lacks, and can choose the wrong order."], "caution": "The crystal's structure or ground state is in some doubt; see the notes after the results.", "values": {"plasma_frequency_eV": 2.06, "rms_fermi_velocity_1e5_m_per_s": 2.17, "resistivity_times_mean_free_path_1e-16_ohm_m2": 27.3, "lowest_plasma_frequency_eV": 1.87, "highest_plasma_frequency_eV": 2.3, "resistivity_times_mean_free_path_along_best_axis_1e-16_ohm_m2": 22.7, "resistivity_times_mean_free_path_along_worst_axis_1e-16_ohm_m2": 32.4, "spin_polarisation_of_current_percent": 6}, "structure": {"cell": {"a": 5.374, "b": 4.069, "c": 6.271, "beta": 91.02}, "sites": [["Zr", "1a", 0, 0, 0], ["Zr", "1a", 0.2442, 0, 0.4642], ["Zr", "1b", 0.5015, 0.5, 0.8335], ["Zr", "1b", 0.7097, 0.5, 0.3219], ["Co", "1a", 0.5205, 0, 0.098], ["Co", "1a", 0.7243, 0, 0.6154], ["Co", "1b", 0.212, 0.5, 0.1992], ["Ge", "1b", 0.0058, 0.5, 0.6956]], "relaxed_in": "r²SCAN", "starting_structure": "a calculated one from the Open Quantum Materials Database"}, "ground_state": {"method": "r²SCAN", "program": "dft", "energy_above_hull_meV_per_atom": 122, "magnetic_order": "ferrimagnetic", "kind_of_order_is_decided_in_this_method": false}, "notes_on_the_results": {"notes": ["The plasma frequency is 2.30 eV at 11° from the normal to the bc plane, 1.99 at 11° from c and 1.87 along b, with a root mean square of 2.06.", "The resistivity times λ is 22.7 × 10⁻¹⁶ Ω m² at 11° from the normal to the bc plane, 28.7 at 11° from c and 32.4 along b, with a harmonic mean of 27.3.", "The mean plasma frequency is 1.50 eV for the majority spin and 1.41 eV for the minority spin, which add in squares. In these sums the two spins have 0.28 and 0.32 states per eV and atom, with root-mean-square velocities of 2.31 and 2.03 × 10⁵ m/s. With one relaxation time, the current's spin polarisation is 6%, in favour of the majority spin.", "The remaining notes are on the crystal's structure and ground state.", "The magnetic order is undecided, since the lowest states are too close to rank with confidence."]}, "run_times": {"this_property": ["r²SCAN single point with band energies, 6 runs (8 atoms, 648 k-points, spin-polarised): from 46 s (bands at 155 k-points) to 64 s (bands at 320 k-points) on 16 vCPUs (AMD EPYC), summing to 5.4 min.", "BoltzTraP2, band interpolation and Boltzmann transport, 3 runs (8 atoms, 9 bands): from 5 s (155 irreducible k-points) to 9 s (1,080 irreducible k-points) on 4 vCPUs (AMD EPYC), summing to 19 s.", "Together these used 88 vCPU-minutes."]}}